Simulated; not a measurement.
{"formula": "Cd2SeS", "space_group": "P3m1", "property": "phonon spectrum", "method": {"name": "harmonic phonons by finite displacements in r²SCAN+rVV10", "program": "The DFT code for the forces and phonopy 4.13 for the interpolation, with our own scripts for the force constants and sums", "known_error": "In our tests of r²SCAN on insulators without moments, the highest optical frequency at Γ, without any longitudinal shift, was typically 1.3% from the measured one (91 crystals) and the entropy at 298 K 1.2% (62), with nine in ten within about 6 and 4%, but one soft polar mode was 30% too low."}, "notes": ["The force constants are from frozen waves at 8 distinct wavevectors, on a superlattice that is at least 13 Å across.", "The LO–TO splitting is from Born charges and ε∞ found by perturbation theory with r²SCAN.", "The optical frequencies at Γ are without the shift of the longitudinal modes.", "The sums over the modes are given whether or not the crystal survives to each temperature, and leave out anharmonicity and thermal expansion.", "An instability between the calculated wavevectors could be missed, as could a weak one to a uniform strain.", "The Debye temperature is that of a Debye spectrum with the same mean frequency, and can lie far from the usual one, which rests on the sound waves.", "The dispersion's lines are in the reciprocal axes of the conventional cell, and run from Γ up to the wave that doubles the primitive cell. A point with * is interpolated, which is least sure for the lowest branches, and can make a real mode imaginary. At ζ = 0 the longitudinal modes have their shift for that direction.", "The remaining notes are on the crystal's structure and ground state.", "The gap in r²SCAN+rVV10 is typically 20 to 30% too narrow, by our tests."], "structure": {"cell": {"a": 4.227, "c": 6.896}, "sites": [["Cd", "1a", 0, 0, 0], ["Cd", "1b", "1/3", "2/3", 0.4787], ["Se", "1a", 0, 0, 0.6162], ["S", "1b", "1/3", "2/3", 0.111]], "relaxed_in": "r²SCAN+rVV10", "starting_structure": "a calculated one from the Materials Project"}, "values": {"has_imaginary_modes": false, "highest_frequency_cm-1": 293, "optical_frequencies_at_gamma_cm-1": [35, 35, 130, 175, 178, 178, 233, 233, 266], "highest_longitudinal_frequency_at_gamma_cm-1": 293, "frequencies_at_zone_boundary_cm-1": {"A": [27, 27, 32, 32, 86, 97, 177, 177, 203, 233, 233, 292], "M": [31, 48, 55, 61, 120, 136, 182, 187, 195, 253, 267, 281], "L": [36, 38, 45, 50, 134, 137, 185, 188, 194, 253, 266, 277]}, "dispersion_cm-1": {"(ζ, 0, 0)": {"ζ = 0": [0, 0, 0, 35, 35, 130, 175, 178, 191, 233, 266, 269], "ζ = 1/8*": [16, 18, 38, 43, 53, 127, 176, 179, 194, 237, 266, 272], "ζ = 1/4": [28, 34, 45, 63, 83, 128, 178, 182, 198, 244, 266, 278], "ζ = 3/8*": [31, 47, 48, 64, 109, 133, 180, 186, 197, 250, 266, 281], "ζ = 1/2": [31, 48, 55, 61, 120, 136, 182, 187, 195, 253, 267, 281]}, "(ζ, ζ, 0)": {"ζ = 0": [0, 0, 0, 35, 35, 130, 175, 178, 191, 233, 266, 269], "ζ = 1/6*": [38, 40, 54, 63, 88, 128, 178, 186, 196, 249, 266, 278], "ζ = 1/4": [50, 51, 62, 65, 112, 131, 181, 189, 197, 261, 268, 278], "ζ = 1/3*": [54, 59, 60, 67, 124, 125, 185, 185, 200, 268, 269, 277], "ζ = 1/2": [31, 48, 55, 61, 120, 136, 182, 187, 195, 253, 267, 281]}, "(0, 0, ζ)": {"ζ = 0": [0, 0, 0, 35, 35, 130, 178, 178, 202, 233, 233, 293], "ζ = 1/8*": [9, 9, 25, 35, 35, 127, 178, 178, 202, 233, 233, 293], "ζ = 1/4*": [17, 17, 35, 35, 49, 120, 178, 178, 202, 233, 233, 293], "ζ = 3/8*": [24, 24, 34, 34, 71, 108, 177, 177, 203, 233, 233, 293], "ζ = 1/2": [27, 27, 32, 32, 86, 97, 177, 177, 203, 233, 233, 292]}}, "density_of_states": {"bin_width_cm-1": 20, "percent_of_modes": [0, 9, 20, 5, 2, 4, 10, 0, 2, 23, 0, 1, 7, 16, 1]}, "mean_frequency_cm-1": 148, "mean_frequency_by_element_cm-1": {"Cd": 99, "Se": 152, "S": 242}, "debye_temperature_of_the_mean_frequency_K": 284, "widest_gap_cm-1": 38, "branch_groups": [{"branches": 6, "range_cm-1": [0, 137], "kinetic_energy_percent": {"Cd": 81, "Se": 14}}, {"branches": 3, "range_cm-1": [175, 203], "kinetic_energy_percent": {"Se": 71, "Cd": 28}}, {"branches": 3, "range_cm-1": [233, 293], "kinetic_energy_percent": {"S": 88, "Cd": 11}}], "zero_point_energy_meV_per_atom": 27.6, "vibrational_free_energy_meV_per_atom": {"50 K": 26, "100 K": 20, "200 K": -6, "298 K": -42, "600 K": -196, "1000 K": -459}, "vibrational_entropy_J_per_K_mol_atoms": {"50 K": 7.7, "100 K": 16.9, "200 K": 30.7, "298 K": 39.8, "600 K": 56.7, "1000 K": 69.4}, "isochoric_heat_capacity_J_per_K_mol_atoms": {"50 K": 9.9, "100 K": 16.9, "200 K": 22.2, "298 K": 23.6, "600 K": 24.6, "1000 K": 24.8}, "isochoric_specific_heat_at_298_K_J_per_g_K": 0.281, "mean_on_site_force_constant_N_per_m": {"Cd": 93, "Se": 125, "S": 119}, "rms_displacement_along_one_axis_at_298_K_Å": {"Cd": 0.144, "Se": 0.131, "S": 0.124}, "rms_displacement_along_one_axis_at_0_K_Å": {"Cd": 0.048, "Se": 0.046, "S": 0.054}, "rms_displacement_by_axis_at_298_K_Å": {"Cd": {"c": 0.145, "perpendicular to c": 0.143}, "Se": {"c": 0.127, "perpendicular to c": 0.133}, "S": {"c": 0.127, "perpendicular to c": 0.122}}}, "ground_state": {"method": "r²SCAN+rVV10", "program": "dft", "energy_above_hull_meV_per_atom": 7, "magnetic_order": "none"}, "notes_on_the_results": {"notes": ["The zone's boundary is listed only where a wave doubles the cell. The softest mode there has 64% of its kinetic energy on Cd and 33% on Se, and moves the atoms mostly perpendicular to c."]}, "run_times": {"this_property": ["r²SCAN+rVV10 single point, 9 runs (4 atoms, 288 k-points): 11 to 18 s each on 4 vCPUs (AMD EPYC), summing to 2.5 min.", "r²SCAN+rVV10 single point, 48 runs: from 10 s (8 atoms, 144 k-points) to 27 s (16 atoms, 72 k-points) on 16 vCPUs (AMD EPYC), summing to 14 min.", "r²SCAN DFPT permittivity and Born charges with their ground state (4 atoms, 243 k-points, further k-points of its own for the field's response): 76 s on 4 vCPUs (AMD EPYC).", "phonopy, phonon spectrum and thermal properties from given force constants (4 atoms): 2 s on 4 vCPUs (AMD EPYC).", "phonopy, phonon density of states from given force constants (4 atoms): 2 s on 4 vCPUs (AMD EPYC).", "phonopy, phonon dispersion from given force constants (4 atoms): 2 s on 4 vCPUs (AMD EPYC).", "Together these used 4.1 vCPU-hours."]}}